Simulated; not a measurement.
{"formula": "SrPbO3", "space_group": "Pnma", "property": "effective masses", "method": {"name": "r²SCAN without spin–orbit coupling or phonons, as the bare bands' conductivity masses, averaged over each edge's carriers at 300 K", "program": "The DFT code and BoltzTraP2 26.3.1", "known_error": "In our tests against HSE06 with spin–orbit coupling, r²SCAN's mean masses were 8% off for the electrons of 12 semiconductors and 13% off for the holes of nine, which were mostly too light."}, "notes": ["A carrier's mass is the harmonic mean over directions.", "The distance to the next band is the least at one k-point, among the states within 0.1 eV of the edge."], "caution": "The crystal's structure or ground state is in some doubt; see the notes after the results.", "structure": {"cell": {"a": 6.013, "b": 8.355, "c": 5.876}, "sites": [["Sr", "4c", 0.0491, 0.25, 0.4875], ["Pb", "4a", 0, 0, 0], ["O", "4c", 0.4639, 0.25, 0.597], ["O", "8d", 0.2045, 0.5511, 0.7016]], "relaxed_in": "r²SCAN", "starting_structure": "a measured one from the Crystallography Open Database"}, "values": {"electron_mass_mₑ": 0.6, "electron_masses_by_direction_mₑ": {"along a": 0.48, "along b": 0.61, "along c": 0.77}, "electron_density_of_states_mass_mₑ": 0.6, "effective_density_of_conduction_states_at_300_K_per_cm3": 1.2e+19, "conduction_bottom_at": "Γ", "distance_to_the_next_conduction_band_eV": 1.96, "hole_mass_mₑ": 1.2, "hole_masses_by_direction_mₑ": {"along a": 0.89, "along c": 1.4, "along b": 1.8}, "hole_density_of_states_mass_mₑ": 3.0, "effective_density_of_valence_states_at_300_K_per_cm3": 1.3e+20, "valence_top_at": "Γ", "distance_to_the_next_valence_band_eV": 0.0}, "ground_state": {"method": "r²SCAN", "program": "dft", "energy_above_hull_meV_per_atom": 0, "magnetic_order": "none"}, "notes_on_the_results": {"notes": ["The remaining notes are on the crystal's structure and ground state.", "Learned potentials relaxed some other structures of this formula and put them higher, and DFT didn't calculate them, so one may still be lower.", "At its size, the gap in r²SCAN is typically 20 to 40% too narrow, by our tests, and can be under half the real one."]}, "run_times": {"this_property": ["r²SCAN single point with band energies, 5 runs (20 atoms, 36 k-points): from 9 s (bands at 45 k-points) to 21 s (bands at 320 k-points) on 16 vCPUs (AMD EPYC), summing to 89 s.", "r²SCAN single point with band energies (20 atoms, 36 k-points, bands at 12 k-points): 18 s on 4 vCPUs (Intel Xeon).", "BoltzTraP2, band interpolation and Boltzmann transport (20 atoms, 9 bands, 514 irreducible k-points): 19 s on 4 vCPUs (AMD EPYC).", "Together these used 26 vCPU-minutes."]}}